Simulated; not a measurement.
{"formula": "AgB2PO6", "space_group": "C2/c", "property": "refractive index and optical absorption", "method": {"name": "r²SCAN+rVV10 by independent particles, moved to HSE06's gap, without excitons, local fields, phonons or spin–orbit coupling", "program": "dft", "known_error": "In our tests on 54 crystals with direct gaps over 1.2 eV, it missed the refractive index measured below the gap by 3% on average, while Abbe numbers were about a quarter too high, and absorption near the edge was often only half the measured."}, "notes": ["The onsets share the error of HSE06's gap. In our tests on 80 compounds of Cu or Ag, HSE06 missed the measured gap by 0.35 eV on average, and was usually too narrow.", "The remaining notes are on the crystal's structure and ground state.", "r²SCAN+rVV10 puts Cu's and Ag's filled d levels too high, so such a compound's gap is typically 0.8 to 1.5 eV too narrow, and can close."], "structure": {"cell": {"a": 9.995, "b": 10.351, "c": 4.627, "beta": 111.7}, "sites": [["Ag", "4e", 0, 0.0742, 0.25], ["B", "8f", 0.191, 0.4533, 0.0667], ["P", "4e", 0, 0.7258, 0.25], ["O", "8f", 0.0792, 0.3698, 0.032], ["O", "8f", 0.1097, 0.199, 0.6701], ["O", "8f", 0.2416, 0.4727, 0.8293]], "relaxed_in": "r²SCAN+rVV10", "starting_structure": "a calculated one from the Alexandria database"}, "values": {"refractive_index_at_long_wavelengths": 1.7, "electronic_permittivity": 2.9, "refractive_index_at_589_nm": 1.72, "refractive_index_at_589_nm_by_polarisation": {"at 35° from a": 1.7, "along b": 1.71, "at 14° from c": 1.75}, "birefringence_at_long_wavelengths": 0.049, "birefringence_at_589_nm": 0.053, "abbe_number": 51, "onset_of_direct_absorption_at_1_per_μm_eV": 4.08, "onset_above_band_gap_eV": 0.27, "onset_of_direct_absorption_at_10_per_μm_eV": 6.64, "direct_absorption_at_589_nm_per_μm": 0, "efficiency_of_an_ideal_solar_cell_0.5_μm_thick_by_direct_absorption_percent": 0.0}, "ground_state": {"method": "r²SCAN+rVV10", "program": "dft", "energy_above_hull_meV_per_atom": 105, "magnetic_order": "none"}, "notes_on_the_results": {"notes": ["Every transition is moved up by 1.29 eV, which makes the least direct gap 3.90 eV, as in HSE06. The band gap in HSE06 is 3.81 eV, and without phonons nothing is absorbed between the two.", "The transition across r²SCAN+rVV10's least direct gap, at Γ, is weak: its Kane energy 2|p|²/m is 0.09 eV, as a mean over polarisations. No transition at that point up to 3.0 eV higher has a mean Kane energy of 1 eV.", "Some polarisation reaches 1 per μm at 3.95 eV, and at 4.99 eV all of them do, a spread of 1.05 eV. The first polarisation lies at 28° from a and the last at 49° from c, 90° apart. In between, the strongest absorption falls back to 1.3 per μm, at 4.99 eV.", "Up to 11 eV, the mean ε₂, smoothed by 0.1 eV, has a peak of 0.23 at 4.3 eV."]}, "run_times": {"this_property": ["HSE06 single point with band energies (20 atoms, 45 k-points, bands at 5 k-points): 19 s on 16 vCPUs (AMD EPYC).", "r²SCAN+rVV10 single point with independent-particle optics (20 atoms, 81 k-points, 119 bands, k·p interpolation between the k-points): 57 s on 4 vCPUs (AMD EPYC).", "r²SCAN+rVV10 single point with independent-particle optics (20 atoms, 81 k-points, 1 k-point for the optics, 30 empty bands): 11 s on 16 vCPUs (AMD EPYC).", "Together these used 12 vCPU-minutes."]}}